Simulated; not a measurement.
{"reaction": "[TiF₄(H₂O)₂] + F⁻ ⇌ [TiF₅(H₂O)]⁻ + H₂O", "what": "Binding of F⁻, to give Ti(IV) with 5 × fluoride, at a net charge of −1", "ligand": {"name": "fluoride", "as_a_neutral_molecule": "HF", "SMILES_without_its_movable_protons,_and_with_its_donors_numbered": "[F-:1]"}, "about": "An equilibrium in water at 25 °C and infinite dilution, of the sort that decides what wet etches, cleans and polishes dissolve and keep in solution. A complex here has one central atom, and is given in its lowest form found, with whatever number of bound waters that has. Ions and ligands are crossed to fill series, so many of these species would really precipitate, polymerise or react further, or form too slowly to be seen, and none of that is considered.", "series": ["Binding of F⁻, to give M(IV) with 5 × fluoride, at a net charge of −1", "Binding of L, with a charge of −1, to give Ti(IV) with 5 × L, at a net charge of −1", "Binding of F⁻, to give Ti(IV) with n × fluoride, at a net charge of +4 − n"], "method": {"solvent": "There are two models of the water, both inside a continuum. The fuller one gives each solute 12 explicit outer waters, beyond any that are bound to its centre. The other has no outer waters. The continuum has no hydrogen bonds, and hydrates small or highly charged ions too weakly, so without outer waters a reaction that neutralises charge is often too favourable by many powers of ten.", "structures": "The learned potential OrbMol-v2, with a cheap continuum and corrections from DFT, searched the number of bound waters, the donors, the protons' places, the shape and the conformation. The lowest forms were then relaxed in B3LYP-D4 by PySCF, in C-PCM water with SMD's radii, with def2-SVP on H to F, def2-TZVP on heavier atoms (less the main groups' f functions), and diffuse functions on N, chalcogens and halogens. They were ranked by their free energy in ωB97M-V, the main method, less 8 kJ/mol for each bound water, which is our estimate of its gain from outer waters. The lowest was given outer waters, as were any close second and any likely form with one or two more bound waters, which may last only among outer ones. The lowest of those was then taken, by that method and the potential's vibrations, or by DFT's own where those were in doubt. It's used in every method. The model with no outer waters uses the form from which that cluster was begun, which needn't be its own lowest. Except under its clusters, a species is described below as it is with no outer waters.", "outer_waters": "The learned potential searched about 250 arrangements of the outer waters on that form, and B3LYP-D4 relaxed the whole of the likeliest cluster in which the solute keeps its protons and ligands. Its vibrations are from one-sided differences of DFT's forces, less the potential's estimate of their anharmonic error. A solute X has the chemical potential of X(H₂O)₁₂, less that of (H₂O)₁₂ at a twelfth of the liquid's concentration. One minimum so stands for the liquid's many arrangements. Bound waters may come off as it relaxes, which leaves more than 12 outer ones, and those further ones are subtracted at water's own chemical potential. The solute's conformation isn't searched again among the waters, so it may keep an inner hydrogen bond that they would really open. A free ligand, or an ion with only water's ligands, usually has the mean of two or three independent searches. Any CCSD(T) value with outer waters is ωB97M-V's, plus what CCSD(T) changes in the reaction without them, in which each proton is for this counted as H₃O⁺ less H₂O. There is none if a species has another form among the waters.", "free_energies": "All methods share the terms for nuclear motion: a rigid rotor with B3LYP-D4's unscaled harmonic vibrations, from differences of its forces, with Grimme's free-rotor entropy for modes under about 100 cm⁻¹. Small imaginary wavenumbers, which waters' nearly free turns often give, count as real. The terms include the spin's multiplicity and the symmetry number, which for a complex and its clusters is that of its donors on the nearest ideal polyhedron, halved if it's chiral and its ligand isn't. A linear complex has the whole molecule's, if that is larger. Other forms, conformers and orbital degeneracy aren't counted. Solutes are at 1 mol/L, and water is the pure liquid.", "stand_ins": "So it searched again, with a closed-shell element standing in for the centre, for the outer waters of [TiF₄(H₂O)₂], and for the forms and outer waters of [TiF₅(H₂O)]⁻. DFT relaxed both results with the real element, and the second was taken if it was clearly lower or a new form.", "energies": "Final energies are single points by PySCF, in the def2-TZVPD basis with density fitting, in SMD's continuum of water at 25 °C, with SMD18's radii for Br and I and at least 2 Å for each metal. Elements past Kr have def2's scalar-relativistic core potentials, and there is no other relativity, no spin–orbit coupling and no counterpoise correction. The second continuum is C-PCM, with 1.2 times the van der Waals radii (1.32 Å for H, and at least 2.4 Å for metals) and no surface tensions. The values in a vacuum are on the same structures. There most ions with two or more negative charges don't bind their last electrons, which only the basis holds in. CCSD(T) is a composite estimate of its basis limit in a vacuum, with ωB97M-V's solvation energy added: Hartree–Fock in quadruple zeta, MP2's correlation extrapolated from triple and quadruple zeta (both by PySCF), and Psi4's DLPNO-CCSD(T) less its local MP2 in triple zeta, with its normal cut-offs, but for a tight one on pairs and looser ones on triples. The bases are jun-cc-pV(n+d)Z for H, B to F and Al to Cl, cc-pwCVnZ for the d block, and aug-cc-pwCVnZ less its highest diffuse shell for the heavier p block, with core potentials from Cu on. The d block's outer cores and the heavier p block's d shells are correlated, and other cores are frozen. On 14 small reactions of ours, the local approximation was 0.014 eV (0.6% of their mean size) from canonical CCSD(T) on average, and at most 0.04 eV (3%), and bound every complex a little too weakly. The local approximation can err more for a metal's oxo ions than for other species. On seven such reactions it was within 0.04 eV of canonical CCSD(T) for four, and off by 1.0, 2.2 and 2.3 powers of ten for the rest, the last being for HMnO₄'s pKa with no outer waters, which it puts at −2.0 against the canonical −4.3 (about 50% off).", "water": "With outer waters, a water molecule's chemical potential is the step from (H₂O)₁₂ to (H₂O)₁₃, by the means of about 16 searches of each. Without them, it's that of one molecule in the continuum, at 55.34 mol/L.", "properties": "Charges, spins and Wiberg's bond orders are of ωB97M-V's orbitals in SMD, in intrinsic atomic orbitals that are built on the free atoms' Hartree–Fock orbitals. The frontier levels are that calculation's too, where the lowest empty one is often a diffuse state, and the dipole is about the centre of mass.", "tests": "Of 464 species that were searched again with twice the starts, 13 came out over 14 kJ/mol lower with outer waters, which is 2.5 powers of ten in a constant, and 13 as much higher. The largest fall was 25 kJ/mol. Of 925 searches of outer waters on ions that had several, 1 ended over 25 kJ/mol above their middle one, or the lower of two. Such a stray is left out, but wouldn't be noticed in a complex with a ligand, which nearly always has only one. In 189 reactions with no outer waters, ωB97M-V/def2-QZVPPD was 2.9 kJ/mol from the main method on average (4.2% of their free energies' mean size). In 189 reactions with no outer waters, ωB97M-V by Psi4 was 0.9 kJ/mol from the main method on average (1.3% of their free energies' mean size).", "runs": "The runs below include those on rival forms, whose warnings needn't apply to the forms that are used."}, "results": [{"model": "with 12 outer waters", "equation": "[TiF₄(H₂O)₂] + F⁻ ⇌ [TiF₅(H₂O)]⁻ + H₂O", "known_error": "Against 553 binding constants that were measured, or follow from measured constants, ωB97M-V's values with 12 outer waters were 2.5 powers of ten off on average (50% of their mean size), with a mean error of +1.8. The other methods' average misses were: PBE0-D3(BJ) 3.3, r²SCAN-D4 2.9, CCSD(T) 2.5 (on 131). Between like-charged cases that differ only in the ion or the ligand, the 2741 changes were off by 67% of their measured mean size, and 92% of the 1754 of a power of ten or more had the right sign. Within one oxidation state, the 2708 changes were off by 67% of their measured mean size, and 92% of the 1736 of a power of ten or more had the right sign. The check of ωB97M-V, whose marks were 2 powers of ten, 50% and 85%, was missed. For the 270 with a ligand that we class, like this one, as binding by one donor, the mean error was +0.3, with a standard deviation of 1.9. For the 16 with this case's charges, the mean error was −0.1, with a standard deviation of 2.0. For the 44 with this ligand, the mean error was +0.1, with a standard deviation of 1.5. Too few have this ion to give an error for those.", "scatter": "Independent searches of one solute's outer waters scatter by about 6 kJ/mol, which here is a standard deviation of about 1.5 in the value.", "log₁₀ K of binding": {"ωB97M-V": 6.3, "PBE0-D3(BJ)": 5.7, "r²SCAN-D4": 6.0, "CCSD(T)": 7.4}, "agreement": "The 4 methods agree in sign, and span 1.7, or 27% of ωB97M-V's value. They share the structures and the model of the water, whose errors aren't in that spread."}, {"model": "with no outer waters", "equation": "[TiF₄(H₂O)₂] + F⁻ ⇌ [TiF₅(H₂O)]⁻ + H₂O", "known_error": "Against 553 binding constants that were measured, or follow from measured constants, ωB97M-V's values with no outer waters were 9.3 powers of ten off on average (185% of their mean size), with a mean error of +9.3. The other methods' average misses were: PBE0-D3(BJ) 10.0, r²SCAN-D4 10.1, LC-ωPBE-D3(BJ) 10.4, CCSD(T) 9.1 (on 188). Between like-charged cases that differ only in the ion or the ligand, the 2741 changes were off by 121% of their measured mean size, and 93% of the 1754 of a power of ten or more had the right sign. Within one oxidation state, the 2708 changes were off by 120% of their measured mean size, and 93% of the 1736 of a power of ten or more had the right sign. The check of ωB97M-V, whose marks were 2 powers of ten, 50% and 85%, was missed. For the 270 with a ligand that we class, like this one, as binding by one donor, the mean error was +6.9, with a standard deviation of 5.1. For the 16 with this case's charges, the mean error was +8.7, with a standard deviation of 4.2. For the 44 with this ligand, the mean error was +14.4, with a standard deviation of 3.7. Too few have this ion to give an error for those.", "log₁₀ K of binding": {"ωB97M-V": 19.1, "PBE0-D3(BJ)": 19.1, "r²SCAN-D4": 20.0, "LC-ωPBE-D3(BJ)": 18.3, "CCSD(T)": 20.2}, "agreement": "The 5 methods agree in sign, and span 1.9, or 10% of ωB97M-V's value. They share the structures and the model of the water, whose errors aren't in that spread.", "in_another_continuum": {"ωB97M-V in C-PCM": 19.8}}], "free_energy's_parts_kJ_per_mol": {"ωB97M-V energy in a vacuum": -276.7, "ωB97M-V SMD solvation": 167.5, "B3LYP-D4 nuclear motion, with spin and symmetry": 0.4, "total with no outer waters": -108.8, "ωB97M-V change to the model with outer waters": 73.0, "total with 12 outer waters": -35.8}, "species": [{"species": "[TiF₄(H₂O)₂]", "spin": "singlet", "coordination_number": 6, "shape": "octahedral", "opposite_each_other": ["F and F", "F and H₂O", "F and H₂O"], "bonds_to_the_centre": [{"donor": "F", "B3LYP-D4_lengths_Å": [1.796, 1.796, 1.825, 1.825], "ωB97M-V_bond_orders": [0.83, 0.83, 0.74, 0.74]}, {"donor": "H₂O", "B3LYP-D4_lengths_Å": [2.182, 2.183], "ωB97M-V_bond_orders": [0.29, 0.29]}], "ωB97M-V_charges_e": {"Ti": 1.67, "F, on average": -0.51, "H₂O, on average": 0.18}, "most_positive_proton": {"on": "O", "ωB97M-V_charge_e": 0.441, "B3LYP-D4_bond_length_Å": 0.972}, "ωB97M-V_levels_eV": {"highest filled": -12.472, "lowest empty": -0.267}, "ωB97M-V_dipole_D": 11.75, "ωB97M-V_SMD_solvation_energy_kJ_per_mol": -114.4, "CCSD_T1_diagnostic": 0.0217, "B3LYP-D4_zero_point_energy_kJ_per_mol": 151.1, "symmetry_number": 2, "searched": {"relaxations by the learned potential": 352, "constitutions ranked by DFT": 13, "forms that DFT began to relax": 6}, "its_clusters_with_outer_waters": [{"hydrogen_bonds_given_to_the_outer_waters": 4, "hydrogen_bonds_taken_from_them": 1, "ωB97M-V_charge_on_them_e": 0.32, "B3LYP-D4_bonds_to_the_centre_Å": {"F": [1.815, 1.818, 1.833, 1.836], "H₂O": [2.102, 2.147]}, "ωB97M-V_chemical_potential_less_that_with_no_outer_waters_kJ_per_mol": 0.1}]}, {"species": "F⁻", "spin": "singlet", "ωB97M-V_most_negative_donor's_charge_e": -1.0, "ωB97M-V_levels_eV": {"highest filled": -10.196, "lowest empty": 3.901}, "ωB97M-V_dipole_D": 0.0, "ωB97M-V_SMD_solvation_energy_kJ_per_mol": -358.7, "CCSD_T1_diagnostic": 0.0207, "B3LYP-D4_zero_point_energy_kJ_per_mol": 0.0, "symmetry_number": 1, "its_clusters_with_outer_waters": [{"hydrogen_bonds_given_to_the_outer_waters": 0, "hydrogen_bonds_taken_from_them": 5, "ωB97M-V_charge_on_them_e": -0.36, "ωB97M-V_chemical_potential_less_that_with_no_outer_waters_kJ_per_mol": -73.5}, {"hydrogen_bonds_given_to_the_outer_waters": 0, "hydrogen_bonds_taken_from_them": 4, "ωB97M-V_charge_on_them_e": -0.35, "ωB97M-V_chemical_potential_less_that_with_no_outer_waters_kJ_per_mol": -68.4}, {"hydrogen_bonds_given_to_the_outer_waters": 0, "hydrogen_bonds_taken_from_them": 4, "ωB97M-V_charge_on_them_e": -0.33, "ωB97M-V_chemical_potential_less_that_with_no_outer_waters_kJ_per_mol": -70.5}]}, {"species": "[TiF₅(H₂O)]⁻", "spin": "singlet", "coordination_number": 6, "shape": "octahedral", "opposite_each_other": ["F and F", "F and F", "F and H₂O"], "bonds_to_the_centre": [{"donor": "F", "B3LYP-D4_lengths_Å": [1.814, 1.852, 1.852, 1.859, 1.86], "ωB97M-V_bond_orders": [0.78, 0.68, 0.68, 0.67, 0.67]}, {"donor": "H₂O", "B3LYP-D4_lengths_Å": [2.244], "ωB97M-V_bond_orders": [0.25]}], "ωB97M-V_charges_e": {"Ti": 1.66, "F, on average": -0.56, "H₂O": 0.15}, "most_positive_proton": {"on": "O", "ωB97M-V_charge_e": 0.434, "B3LYP-D4_bond_length_Å": 0.971}, "ωB97M-V_levels_eV": {"highest filled": -12.261, "lowest empty": 0.364}, "ωB97M-V_dipole_D": 6.73, "ωB97M-V_SMD_solvation_energy_kJ_per_mol": -274.8, "CCSD_T1_diagnostic": 0.0216, "B3LYP-D4_zero_point_energy_kJ_per_mol": 90.8, "symmetry_number": 4, "searched": {"relaxations by the learned potential": 704, "constitutions ranked by DFT": 16, "forms that DFT began to relax": 17}, "other_forms": [{"form": "[TiF₅]⁻", "spin": "singlet", "shape": "trigonal bipyramidal", "donors": {"F": 5}, "free_energy_above_it_with_no_outer_waters_kJ_per_mol": {"ωB97M-V": 12.3, "PBE0-D3(BJ)": 5.0, "r²SCAN-D4": 12.2, "LC-ωPBE-D3(BJ)": 5.4}}], "B3LYP-D4_harmonic_wavenumbers_cm⁻¹": "109 117 132 145 211 228 231 246 257 260 284 430 470 555 557 568 615 618 1577 3750 3826", "B3LYP-D4_atoms_Å": "Ti 0.000 0.000 0.000; F 1.551 0.782 0.664; F -0.497 -0.655 1.617; F -0.852 1.643 0.088; F 1.001 -1.441 -0.592; F -1.481 -0.694 -0.884; O 0.610 0.814 -2.000; H 1.445 0.470 -2.357; H 0.680 1.782 -2.049", "its_clusters_with_outer_waters": [{"hydrogen_bonds_given_to_the_outer_waters": 2, "hydrogen_bonds_taken_from_them": 6, "ωB97M-V_charge_on_them_e": -0.03, "B3LYP-D4_bonds_to_the_centre_Å": {"F": [1.836, 1.84, 1.865, 1.865, 1.893], "H₂O": [2.112]}, "ωB97M-V_chemical_potential_less_that_with_no_outer_waters_kJ_per_mol": -6.8}], "the_first_cluster's_B3LYP-D4_atoms_Å": "Ti 0.000 0.000 0.000; F 1.763 0.262 0.547; F -0.413 -0.860 1.574; F -0.464 1.683 0.569; F 0.487 -1.556 -0.905; F -1.762 -0.209 -0.660; O 0.515 0.943 -1.818; H 1.356 0.558 -2.243; H 0.660 1.931 -1.745; O -3.229 1.084 -4.170; H -2.294 1.310 -4.403; H -3.774 1.333 -4.932; O -1.736 4.255 -1.186; H -2.098 4.931 -1.779; H -2.290 3.445 -1.344; O -3.225 2.004 -1.537; H -2.730 1.257 -1.147; H -3.319 1.757 -2.484; O 1.159 -0.615 -5.229; H 0.595 0.182 -5.148; H 0.682 -1.280 -4.673; O -2.735 -1.398 -2.988; H -2.458 -1.045 -2.119; H -2.984 -0.594 -3.496; O 3.017 2.658 -0.194; H 2.244 3.105 -0.600; H 2.654 1.804 0.114; O -0.173 -2.326 -3.516; H 0.189 -2.118 -2.633; H -1.109 -2.019 -3.449; O 2.633 -0.048 -2.944; H 2.301 -0.191 -3.861; H 3.291 0.687 -2.966; O -0.560 1.502 -4.418; H -0.302 1.297 -3.493; H -0.276 2.419 -4.557; O 4.382 2.029 -2.511; H 4.300 2.800 -3.092; H 3.935 2.295 -1.668; O 1.510 -2.019 3.254; H 2.362 -1.744 2.885; H 0.850 -1.604 2.666; O 0.818 3.588 -1.673; H -0.116 3.897 -1.509; H 1.074 3.959 -2.531"}], "run_times": ["a search by a learned potential (OrbMol-v2, with a cheap continuum), with single points by B3LYP-D4 in C-PCM water in PySCF, 3 runs (3 to 14 atoms): 18 to 141 s each on 8 vCPUs (AMD EPYC).", "relaxation of the likeliest forms by B3LYP-D4 in C-PCM water, in PySCF (14 atoms): 136 s on 8 vCPUs (AMD EPYC).", "a search by a learned potential (OrbMol-v2, with a cheap continuum), with single points and forces by B3LYP-D4 in C-PCM water in PySCF, 2 runs (12 to 14 atoms): 109 to 141 s each on 8 vCPUs (AMD EPYC).", "relaxation of the likeliest forms by B3LYP-D4 in C-PCM water, in PySCF, 3 runs (3 to 9 atoms): 17 to 378 s each on 4 vCPUs (AMD EPYC).", "vibrations by B3LYP-D4 in C-PCM water, in PySCF, 4 runs (3 to 11 atoms): 5 to 236 s each on 4 vCPUs (AMD EPYC).", "def2-TZVPD single points in PySCF, in four functionals in SMD water, and in ωB97M-V also in C-PCM and a vacuum, 9 runs (1 to 11 atoms): 8 to 225 s each on 4 vCPUs (AMD EPYC).", "a search for forms with more bound waters by a learned potential (OrbMol-v2, with a cheap continuum), with single points by B3LYP-D4 in C-PCM water in PySCF, 2 runs (12 to 14 atoms): 28 to 31 s each on 8 vCPUs (AMD EPYC).", "a search of outer waters by a learned potential (OrbMol-v2, with a cheap continuum), 5 runs (37 to 47 atoms): 409 to 806 s each on 32 vCPUs (AMD EPYC).", "relaxation with outer waters by B3LYP-D4 in C-PCM water, in PySCF, 7 runs (37 to 47 atoms): 219 to 860 s each on 16 vCPUs (AMD EPYC).", "a search of outer waters by a learned potential (OrbMol-v2, with a cheap continuum), with a closed-shell stand-in for the centre, 2 runs (45 to 47 atoms): 1,112 to 1,200 s each on 32 vCPUs (AMD EPYC).", "vibrations with outer waters by B3LYP-D4 in C-PCM water, in PySCF, 7 runs (37 to 47 atoms): 590 to 1,853 s each on 32 vCPUs (AMD EPYC, Intel Xeon).", "def2-TZVPD single points in PySCF, in three functionals in SMD water, 2 runs (45 to 47 atoms): 922 to 936 s each on 16 vCPUs (AMD EPYC).", "single point by B3LYP-D4 in C-PCM water, in PySCF (1 atoms): 10 s on 4 vCPUs (AMD EPYC).", "def2-TZVPD single points in PySCF, in three functionals in SMD water, 3 runs (37 atoms): 510 to 528 s each on 8 vCPUs (AMD EPYC).", "a search by a learned potential (OrbMol-v2, with a cheap continuum and a closed-shell stand-in for the centre), with single points by B3LYP-D4 in C-PCM water in PySCF (9 atoms): 87 s on 8 vCPUs (AMD EPYC).", "a search by a learned potential (OrbMol-v2, with a cheap continuum and a closed-shell stand-in for the centre), with single points and forces by B3LYP-D4 in C-PCM water in PySCF (12 atoms): 101 s on 8 vCPUs (AMD EPYC)."]}